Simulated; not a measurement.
{"material": "amorphous SiO₂/largely crystalline HfO₂ with an oxide layer of 75% Ag and 25% Mo", "family": "dipole layers between amorphous silica and largely crystalline hafnia", "design": {"dopant": "Mo", "codopant": "Ag", "share": 75}, "added_cations_1e14_per_cm2": {"Ag": 5.44, "Mo": 1.81}, "method": "Learned potentials made this structure. NEP89 quenched the two films, and PET-MAD relaxed them, and then, with every mass set to 25 u, melted the middle of the stack at 5000 K, held it at 3200 K for 4.5 ps, cooled it to 1400 K in 9 ps and then to 100 K, and relaxed it. r²SCAN at 500 eV (PAW, Γ point, dipole correction) then relaxed it for up to 12 steps, towards 0.12 eV/Å. Atoms tagged 0 stayed where the potentials put them, and those tagged 2 moved as one body. The undoped stacks' and crystalline oxides' values were calculated beforehand in the DFT code, with the same PAW files. A threshold shift is the vacuum step of a blank, which is the same stack with a layer of HfO₂, less this stack's.", "check_against_measurements": "This method missed its check: for six elements, differences between mean shifts were 0.32 V off, where 0.25 was allowed and predicting no change gives 0.44. That supports a large change's direction, and not its size. The other quantities are unchecked. No measured shift was compared for Ag. No measured shift was compared for Mo.", "limits": "There is no silicon channel, gate metal or fixed charge, and the layer was put at the interface by hand. The potentials have no explicit long-range electrostatics. PET-MAD's energies favour large dipoles more than r²SCAN's do, so it probably exaggerates differences between layers. The slab's free faces can set its gap. The melt's height is fixed by an assumed volume for each oxide, which the added thickness mostly repeats.", "note": "This is one small glass. Its step scatters from glass to glass by 0.6 to 1.2 V, depending on the layer, so only the mean of many is a prediction. A state's shares are as the DFT code divides it among the atoms, and another division would give other shares.", "zero_of_the_shifts": "The blank only adds HfO₂ to HfO₂, which should shift nothing, yet its vacuum step lies 0.26 ± 0.05 V from that of the stack with no layer, for an unknown cause. So the zero of these shifts is unsure by about that much, and those from the blank were mostly more negative than the measured ones.", "threshold_shift_of_all_cells_V": {"mean": -0.892, "standard_error": 0.084, "cells": 124, "mean_from_the_stack_with_no_layer": -0.617}, "r2SCAN": {"vacuum_step_hafnia_less_silica_eV": 0.196, "slab_gap_eV": 2.288, "highest_filled_state_shares": {"O": 0.95, "Si": 0.0, "Hf": 0.05, "Ag": 0.0, "Mo": 0.0}, "lowest_empty_state_shares": {"O": 0.39, "Si": 0.0, "Hf": 0.04, "Ag": 0.06, "Mo": 0.51}, "threshold_shift_V": -2.091, "largest_force_left_eV_per_angstrom": 0.142, "dopants": {"Ag": {"effective_coordination_number": 3.1, "oxygen_bond_angstrom": 2.282, "share_of_its_oxygens_on_Si": 0.68, "share_of_its_oxygens_on_Hf": 0.53}, "Mo": {"effective_coordination_number": 3.99, "oxygen_bond_angstrom": 1.788, "share_of_its_oxygens_on_Si": 0.0, "share_of_its_oxygens_on_Hf": 0.78}}, "Si_O_Si_bridges": 41, "oxygens_on_one_Si": 14, "O_O_bonds": 0}, "structure_from_the_learned_potentials": {"cell_angstrom": [10.5, 10.5, 29.0], "elements": "O O O O Si Si O Si Si Si Si O O Si O O O O Si O O O Si O O O Si Si O Si Si Si Si O O O O Si O O O Si O Si O O O O Si O O O O O O Si Si O Si O O O O O Si O O O O Si O O Hf O O O O O O O O O O O O O O Hf O Hf O Hf O O Hf O O O O O Hf Hf O Hf O O O O O Hf O Hf Hf Hf O Hf O Hf O Hf O O O O O O Hf Hf Hf O Hf O O O Hf Hf Hf O O O O Hf Hf O Ag O Ag Mo Ag Ag O O Mo O Ag O Ag O O O O", "tags": "11100110101111110100100100100100010101110111101110000011010011101010010111211112112221122211221212112121222222211222121212121112221211212112111211111111111111111", "positions_angstrom": [[9.235, 2.906, 12.148], [1.174, 3.899, 11.012], [4.008, 1.853, 15.119], [1.158, 9.436, 7.261], [10.282, 9.322, 8.067], [7.793, 2.638, 11.498], [9.312, 0.269, 14.757], [3.871, 9.848, 6.575], [0.337, 2.812, 11.877], [7.702, 5.45, 6.526], [3.896, 0.208, 9.499], [4.408, 7.12, 10.911], [5.222, 1.14, 12.853], [1.064, 4.382, 14.232], [8.248, 5.593, 12.821], [0.889, 3.012, 13.381], [6.388, 6.367, 6.327], [0.999, 9.772, 12.31], [8.786, 3.986, 8.919], [4.925, 8.612, 6.405], [10.189, 4.652, 9.18], [4.45, 1.598, 8.896], [5.206, 7.167, 7.088], [1.875, 5.567, 13.482], [5.641, 7.363, 8.653], [8.546, 9.056, 5.487], [6.793, 5.178, 12.235], [4.771, 2.083, 7.383], [7.656, 3.997, 5.792], [1.099, 5.064, 9.867], [1.164, 9.407, 5.649], [3.706, 4.853, 7.983], [9.131, 0.048, 5.89], [4.79, 4.972, 9.2], [3.899, 6.18, 7.047], [7.896, 3.318, 10.05], [9.299, 10.493, 7.519], [1.9, 0.23, 16.527], [7.331, 1.072, 11.421], [6.697, 3.56, 12.253], [9.624, 7.906, 7.606], [0.972, 10.458, 10.798], [9.453, 7.255, 14.305], [8.781, 5.77, 14.367], [5.086, 10.265, 10.505], [0.422, 7.996, 5.241], [2.503, 0.146, 10.292], [6.703, 5.884, 10.756], [5.402, 6.318, 9.891], [3.931, 3.467, 7.151], [6.352, 2.299, 7.251], [4.395, 0.877, 6.34], [0.125, 0.099, 5.183], [2.744, 9.601, 5.39], [3.969, 3.507, 13.073], [2.272, 10.155, 13.357], [9.46, 7.758, 5.971], [1.104, 6.547, 10.432], [7.792, 2.586, 6.597], [8.871, 6.288, 5.75], [1.345, 1.744, 16.38], [7.719, 6.595, 17.625], [10.052, 4.772, 14.752], [8.246, 1.367, 5.608], [5.988, 0.213, 11.81], [8.867, 2.793, 7.808], [0.388, 1.427, 11.026], [2.251, 5.004, 8.682], [7.91, 5.144, 8.132], [3.992, 1.97, 13.518], [3.472, 9.816, 8.163], [0.132, 9.594, 9.666], [6.885, 2.149, 18.782], [7.534, 5.478, 15.32], [1.499, 9.454, 23.814], [2.076, 10.048, 14.983], [8.733, 0.866, 17.863], [3.046, 5.729, 20.222], [9.471, 8.095, 18.374], [6.741, 5.956, 23.817], [0.718, 9.984, 19.919], [6.041, 0.264, 18.688], [1.813, 7.704, 21.997], [9.556, 9.459, 23.764], [9.553, 5.963, 23.772], [7.443, 9.35, 16.455], [0.4, 2.566, 19.558], [5.594, 0.706, 23.385], [4.344, 4.214, 21.804], [8.185, 5.96, 22.295], [7.386, 3.678, 17.614], [4.839, 7.855, 12.734], [4.343, 0.706, 21.799], [7.069, 4.208, 22.001], [3.216, 2.797, 16.672], [7.068, 0.708, 22.001], [5.187, 5.584, 18.642], [4.299, 5.966, 23.762], [2.75, 7.69, 18.265], [4.093, 7.145, 14.446], [5.597, 4.208, 23.389], [4.163, 0.799, 19.524], [7.067, 7.708, 22.003], [4.289, 4.016, 19.614], [1.816, 0.706, 21.997], [9.596, 0.708, 21.811], [9.555, 2.458, 23.766], [6.742, 9.458, 23.817], [1.814, 4.21, 21.991], [2.931, 9.456, 22.281], [4.3, 9.459, 23.754], [9.84, 0.914, 19.795], [6.34, 5.122, 16.932], [0.351, 0.706, 23.392], [9.595, 4.21, 21.812], [5.593, 7.707, 23.389], [6.34, 9.256, 12.497], [0.352, 4.207, 23.392], [0.936, 9.588, 17.188], [0.349, 7.705, 23.395], [3.163, 0.582, 17.547], [1.498, 5.953, 23.815], [8.342, 9.788, 20.126], [1.498, 2.46, 23.808], [8.22, 5.866, 20.12], [3.49, 9.442, 20.074], [7.382, 9.138, 18.579], [2.934, 5.958, 22.284], [8.184, 9.458, 22.293], [4.301, 2.459, 23.753], [1.125, 4.375, 19.616], [6.742, 2.458, 23.813], [7.013, 1.584, 15.69], [2.174, 4.139, 15.409], [8.186, 2.458, 22.291], [4.185, 7.449, 19.639], [2.933, 2.459, 22.279], [5.617, 2.526, 20.221], [5.965, 8.058, 19.195], [9.596, 7.705, 21.811], [0.446, 6.446, 19.539], [3.804, 5.118, 14.226], [0.96, 8.406, 18.908], [4.343, 7.706, 21.801], [9.995, 2.999, 16.684], [8.284, 2.254, 20.152], [0.414, 7.196, 12.434], [8.204, 0.437, 16.086], [8.39, 8.957, 13.359], [0.038, 8.3, 15.737], [2.515, 4.09, 18.264], [9.982, 4.717, 18.15], [9.122, 6.211, 18.704], [4.755, 2.68, 18.008], [2.528, 7.881, 9.431], [4.675, 4.531, 15.935], [3.269, 7.589, 16.276], [2.677, 1.16, 12.966], [5.557, 5.822, 13.059], [3.024, 2.402, 20.178], [3.405, 9.143, 12.847]]}, "structure_after_r2SCAN": {"cell_angstrom": [10.5, 10.5, 29.0], "elements": "O O O O Si Si O Si Si Si Si O O Si O O O O Si O O O Si O O O Si Si O Si Si Si Si O O O O Si O O O Si O Si O O O O Si O O O O O O Si Si O Si O O O O O Si O O O O Si O O Hf O O O O O O O O O O O O O O Hf O Hf O Hf O O Hf O O O O O Hf Hf O Hf O O O O O Hf O Hf Hf Hf O Hf O Hf O Hf O O O O O O Hf Hf Hf O Hf O O O Hf Hf Hf O O O O Hf Hf O Ag O Ag Mo Ag Ag O O Mo O Ag O Ag O O O O", "tags": "11100110101111110100100100100100010101110111101110000011010011101010010111211112112221122211221212112121222222211222121212121112221211212112111211111111111111111", "positions_angstrom": [[9.239, 2.86, 12.101], [1.179, 3.823, 10.972], [4.123, 1.8, 14.999], [1.158, 9.436, 7.261], [10.282, 9.322, 8.067], [7.79, 2.607, 11.465], [9.786, -0.335, 14.774], [3.871, 9.848, 6.575], [0.34, 2.743, 11.848], [7.702, 5.45, 6.526], [3.917, 0.194, 9.487], [4.383, 7.071, 10.88], [5.211, 1.135, 12.684], [1.022, 4.258, 14.241], [8.284, 5.531, 12.77], [0.876, 2.91, 13.355], [6.388, 6.367, 6.327], [1.065, 9.684, 12.29], [8.786, 3.986, 8.919], [4.925, 8.612, 6.405], [10.188, 4.657, 9.179], [4.45, 1.598, 8.896], [5.206, 7.167, 7.088], [1.77, 5.481, 13.484], [5.641, 7.363, 8.653], [8.546, 9.056, 5.487], [6.804, 5.141, 12.219], [4.771, 2.083, 7.383], [7.656, 3.997, 5.792], [1.103, 5.034, 9.878], [1.164, 9.407, 5.649], [3.706, 4.853, 7.983], [9.131, 0.048, 5.89], [4.808, 4.955, 9.18], [3.899, 6.18, 7.047], [7.88, 3.326, 10.033], [9.299, 10.493, 7.519], [2.065, 0.114, 16.5], [7.358, 1.039, 11.337], [6.695, 3.523, 12.226], [9.624, 7.906, 7.606], [1.006, 10.4, 10.801], [9.346, 7.066, 14.478], [8.721, 5.563, 14.372], [5.143, 10.194, 10.415], [0.422, 7.996, 5.241], [2.531, 0.125, 10.289], [6.711, 5.877, 10.744], [5.41, 6.299, 9.877], [3.931, 3.467, 7.151], [6.352, 2.299, 7.251], [4.395, 0.877, 6.34], [0.125, 0.099, 5.183], [2.744, 9.601, 5.39], [3.926, 3.478, 12.954], [2.341, 10.108, 13.314], [9.46, 7.758, 5.971], [1.124, 6.499, 10.492], [7.792, 2.586, 6.597], [8.871, 6.288, 5.75], [1.46, 1.612, 16.361], [7.943, 5.988, 17.422], [10.005, 4.593, 14.762], [8.246, 1.367, 5.608], [6.024, 0.175, 11.724], [8.867, 2.793, 7.808], [0.389, 1.354, 11.015], [2.251, 5.004, 8.682], [7.91, 5.144, 8.132], [4.008, 1.944, 13.409], [3.472, 9.816, 8.163], [0.154, 9.554, 9.661], [7.107, 1.882, 18.646], [7.395, 5.118, 15.139], [1.726, 9.198, 23.699], [2.236, 9.954, 14.938], [8.855, 0.493, 17.736], [3.307, 5.511, 20.12], [9.587, 7.774, 18.187], [6.969, 5.7, 23.702], [0.868, 9.617, 19.876], [6.188, 0.058, 18.53], [2.041, 7.448, 21.882], [9.784, 9.203, 23.65], [9.781, 5.708, 23.657], [7.581, 9.097, 16.273], [0.628, 2.222, 19.493], [5.822, 0.451, 23.271], [4.571, 3.958, 21.689], [8.413, 5.704, 22.18], [7.702, 3.191, 17.267], [4.867, 7.816, 12.678], [4.571, 0.451, 21.684], [7.297, 3.953, 21.886], [3.346, 2.737, 16.573], [7.296, 0.452, 21.886], [5.433, 5.356, 18.559], [4.527, 5.71, 23.647], [2.939, 7.469, 18.213], [3.969, 7.107, 14.299], [5.825, 3.952, 23.274], [4.362, 0.527, 19.477], [7.295, 7.452, 21.889], [4.478, 3.815, 19.506], [2.044, 0.451, 21.882], [9.823, 0.452, 21.696], [9.783, 2.202, 23.651], [6.97, 9.202, 23.702], [2.042, 3.954, 21.876], [3.159, 9.2, 22.166], [4.528, 9.203, 23.639], [10.039, 0.596, 19.686], [6.393, 4.606, 16.852], [0.579, 0.45, 23.277], [9.822, 3.954, 21.697], [5.821, 7.451, 23.275], [6.373, 9.231, 12.439], [0.579, 3.951, 23.278], [1.165, 9.42, 17.157], [0.576, 7.449, 23.28], [3.365, 0.511, 17.47], [1.725, 5.697, 23.7], [8.52, 9.512, 20.005], [1.726, 2.204, 23.693], [8.364, 5.668, 20.024], [3.733, 9.191, 19.99], [7.581, 8.971, 18.406], [3.162, 5.702, 22.169], [8.411, 9.202, 22.178], [4.528, 2.203, 23.638], [1.246, 4.068, 19.57], [6.97, 2.202, 23.698], [7.499, 1.193, 15.086], [2.168, 4.016, 15.373], [8.413, 2.202, 22.177], [4.428, 7.211, 19.527], [3.16, 2.203, 22.164], [5.764, 2.255, 20.013], [6.174, 7.834, 18.933], [9.824, 7.449, 21.696], [0.644, 6.153, 19.406], [3.749, 5.072, 14.128], [1.082, 8.097, 18.788], [4.571, 7.45, 21.686], [9.95, 2.661, 16.614], [8.491, 1.966, 20.02], [0.345, 7.117, 12.503], [8.518, 0.087, 15.873], [8.155, 8.516, 13.435], [0.443, 8.012, 15.554], [2.683, 3.861, 18.226], [10.136, 4.333, 18.194], [9.276, 5.892, 18.585], [5.125, 2.814, 17.699], [2.507, 7.859, 9.469], [4.624, 4.48, 15.799], [3.334, 7.412, 16.214], [2.67, 1.13, 12.924], [5.559, 5.788, 13.026], [3.251, 2.154, 20.052], [3.511, 9.173, 12.74]]}, "run_times": ["melt and quench of 2 cells with the learned potential PET-MAD, 64 runs (161 atoms): 1,907 to 6,423 s each on 4 vCPUs (AMD EPYC, Intel Xeon).", "r²SCAN relaxation, 124 runs (161 atoms): 119 to 1,151 s each on 16 vCPUs (AMD EPYC, Intel Xeon).", "HSE06 single point, 4 runs (161 atoms): 482 to 932 s each on 16 vCPUs (AMD EPYC, Intel Xeon)."]}